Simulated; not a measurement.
{"formula": "Te", "space_group": "Cmmm", "property": "relaxed structure and formation energy", "method": {"name": "r²SCAN+rVV10", "program": "dft", "known_error": "On crystals of molecules or chains in our tests, it missed measured formation enthalpies by 0.07 eV per atom and volumes by 3% on average. Its competing phases and elements may have used any of our builds. Put on one zero, their energies agreed within 0.13 meV per atom in nine of ten, but about one magnetic run in fifty ended in another state."}, "notes": ["The values with spin–orbit coupling rest on a further run, with no atom moved. All the others leave it out.", "The hull is built from a list of measured and predicted phases of these elements, in the same method. Most of those were relaxed by a learned potential and then loosely by DFT, which in a few left the potential's cell as it was.", "The states at the Fermi level are averaged over about 0.1 eV.", "The formation energy is relative to trigonal Te."], "caution": "Some of these results are doubtful; see the notes after them.", "structure": {"cell": {"a": 3.931, "b": 11.15, "c": 3.132}, "sites": [["Te", "4i", 0, 0.1243, 0]], "relaxed_in": "r²SCAN+rVV10", "before_relaxation": {"source": "a calculated one from the Alexandria database", "space_group": "P2/m", "cell": {"a": 4.209, "b": 3.124, "c": 5.86, "beta": 109.8}, "sites": [["Te", "2m", 0.1296, 0, 0.2563]]}}, "values": {"formation_energy_eV_per_atom": 0.125, "energy_above_hull_meV_per_atom": 127, "cohesive_energy_eV_per_atom": 2.38, "band_gap_eV": 0.0, "states_at_fermi_level_per_eV_per_atom": 0.49, "unenhanced_sommerfeld_coefficient_mJ_per_K2_per_mol_of_atoms": 1.15, "density_g_per_cm3": 6.17, "volume_Å3_per_atom": 34.31, "magnetic_order": "none", "formation_energy_with_spin_orbit_eV_per_atom": 0.12, "band_gap_with_spin_orbit_eV": 0.0, "states_at_fermi_level_with_spin_orbit_per_eV_per_atom": 0.49, "dimensions_of_bonding": 1, "is_polar": false, "nearest_neighbours_Å": {"Te–Te": 2.77}, "neighbours": {"Te": "3 Te (1 at 2.77 and 2 at 3.13 Å)"}}, "measured": ["Measured on Te (helical chains): band gap 0.33 eV.", "Measured on Te (P3221): band gap 0.33 eV.", "Measured on Te (P3121): band gap 0.33 eV (bulk).", "Measured on Te (P3121): cohesive energy 196.73 kJ/mol (enthalpy of atomization at 298 K).", "Measured on Te (P3121): cohesive energy 46 kcal/mol, or 1.99 eV per atom (298 K).", "Measured on Te (P3121): cohesive energy 46 kcal/mol (heat of sublimation).", "Measured on Te (hexagonal chains, P3121): density 6.25 g/cm³ (298 K).", "Measured on Te (hexagonal (trigonal symmetry), P3121): density 6.24 g/cm³ (298 K).", "Measured on Te (rhombic (as listed), metallic): density 6.25 g/cm³.", "Measured on Te (amorphous): formation enthalpy 2.7 kcal/mol (298 K, amorphous precipitate).", "Measured on Te (amorphous): formation enthalpy 2.7 kcal/mol (298 K, relative to crystalline Te).", "Measured on Te (P3121): volume 34.00 Å³/atom (diffraction)."], "notes_on_the_results": {"notes": ["DFT reaches this structure both by itself and after a learned potential has taken the relaxation's first steps. No distortion of lower symmetry was looked for, except any that an order of spins or orbitals brings, so the crystal may be unstable against one.", "In a separate calculation of its elastic constants at 0 K, a strain lowered the structure's energy, so it came out mechanically unstable. These values are for it undistorted.", "The crystal's relaxation began in space group P2/m with 2 atoms in the primitive cell, and ended within 0.03 Å of the higher symmetry of space group Cmmm.", "The strongest bonds, judged by their lengths, form chains, and the shortest contact between those is Te–Te at 3.42 Å.", "The crystal lies 127 meV per atom above another structure of this formula, a measured one (COD 9008580) in space group P3_221. That structure has a formation energy of −0.002 eV per atom and 34.4 Å³ per atom, and is listed with 3 atoms in its primitive cell. On its own mesh of k-points, that structure's gap is 0.7 eV in r²SCAN+rVV10 (a full calculation, which looks between those k-points, may find it up to 1 eV narrower, or closed).", "No moments survive from a start with parallel spins."]}, "run_times": {"relaxation_and_ground_state": ["The learned potential PET-MAD, first guess at the structure, which DFT may not use (2 atoms): 13 s on 4 vCPUs (AMD EPYC).", "r²SCAN+rVV10 single point, 2 runs (2 atoms, 120 k-points, spin-polarised): 7 to 8 s each on 4 vCPUs (Intel Xeon).", "r²SCAN+rVV10 relaxation, 4 runs (2 atoms): from 9 s (1,296 k-points, 11 steps) to 39 s (2,880 k-points, 10 steps) on 16 vCPUs, summing to 98 s.", "r²SCAN+rVV10 relaxation, 2 runs (2 atoms, 480 k-points): 19 s (8 steps) and 28 s (9 steps) on 4 vCPUs (Intel Xeon).", "r²SCAN+rVV10 single point with band energies (2 atoms, 672 k-points, bands at 808 k-points): 18 s on 4 vCPUs (Intel Xeon).", "r²SCAN+rVV10 single point with density of states (2 atoms, 2,106 k-points): 13 s on 16 vCPUs (Intel Xeon).", "r²SCAN+rVV10+SOC single point with density of states (2 atoms, 2,106 k-points): 27 s on 16 vCPUs (Intel Xeon).", "Together these used 43 vCPU-minutes."]}}